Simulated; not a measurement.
{"formula": "Ti6SnBi", "space_group": "Pm-3", "property": "Mössbauer parameters", "of": {"nucleus": "119Sn"}, "method": {"name": "r²SCAN", "program": "dft", "known_error": "In our tests its isomer shifts missed 27 measured ones by 0.12 mm/s on average, and its splittings were typically a quarter off, and too large for tin(II)."}, "notes": ["The parameters are for atoms at rest. Velocities are for the γ ray of 23.87 keV.", "The hyperfine field rests on the calculated magnetic order, leaves out its orbital and dipolar parts, and isn't given as a value. At Sb in Pd₂MnSb it was 15% too large (Phys. Rev. C 13, OSTI 7362589).", "The isomer shift is against CaSnO₃ or SnO₂, from the density at the nucleus by a straight line that is fitted to the measured shifts of 27 sites. How well it ranks similar crystals hasn't been tested.", "The values leave out spin–orbit coupling.", "The remaining notes are on the crystal's structure and ground state.", "r²SCAN can give a metal moments that are too large, or that the real one lacks, and can choose the wrong order."], "values": {"sites": {"Sn": {"isomer_shift_mm_per_s": 1.46, "quadrupole_splitting_mm_per_s": 0, "contact_hyperfine_field_T": null}}}, "structure": {"cell": {"a": 5.292}, "sites": [["Ti", "6f", 0.2454, 0, 0.5], ["Sn", "1a", 0, 0, 0], ["Bi", "1b", 0.5, 0.5, 0.5]], "relaxed_in": "r²SCAN", "starting_structure": "a calculated one from the Open Quantum Materials Database"}, "ground_state": {"method": "r²SCAN", "program": "dft", "energy_above_hull_meV_per_atom": 3, "magnetic_order": "ferromagnetic"}, "notes_on_the_results": {"notes": ["At Sn the calculation gives a contact hyperfine field of −42.9 T, counted as positive along the crystal's net spin moment.", "By Löwdin's projections, Sn's valence shell holds 1.36 s and 3.50 p electrons. These counts move charge from anions to cations, so they compare only between sites with like neighbours, and to about 0.03 electron. In a few test crystals an s electron was worth about +3.6 mm/s of shift, and a p electron −0.4."]}, "run_times": {"this_property": ["r²SCAN single point with electric field gradients, 2 runs (8 atoms, spin-polarised): 26 s (1,372 k-points) and 68 s (2,662 k-points) on 16 vCPUs (AMD EPYC).", "r²SCAN single point (8 atoms, 864 k-points, spin-polarised): 62 s on 4 vCPUs (AMD EPYC).", "Together these used 29 vCPU-minutes."]}}